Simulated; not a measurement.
{"formula": "Gd2BiO2", "space_group": "I4/mmm", "property": "vacancy", "of": {"defect": "O vacancy", "charge": 0}, "method": {"name": "r²SCAN supercell, relaxed in a fixed cell", "program": "dft", "known_error": "In 25 pure metals the vacancy's energy was 0.3 eV from the measured one on average and up to 1.1 eV off, and O's in twelve oxides 0.8 eV and up to 1.9; no alloy or metallic compound was checked, and of magnetic compounds only two oxides, whose O vacancies were 0.3 and 0.9 eV too high."}, "notes": ["It is in an antiferromagnetic supercell of 60 atoms that repeats every 11.1 Å.", "In the compound the chemical potential of O is at most its element's, and wherever it is lower, the vacancy costs less by as much.", "The values leave out spin–orbit coupling.", "The remaining notes are on the crystal's structure and ground state.", "Without a U, r²SCAN can turn an insulating oxide or halide with moments into a metal.", "r²SCAN can choose the wrong magnetic order in a metal."], "structure": {"cell": {"a": 3.908, "c": 13.643}, "sites": [["Gd", "4e", 0, 0, 0.3335], ["Bi", "2a", 0, 0, 0], ["O", "4d", 0, 0.5, 0.25]], "relaxed_in": "r²SCAN", "starting_structure": "a calculated one from the Materials Project"}, "values": {"formation_energy_with_its_atom_put_in_its_element_eV": 6.22, "the_same_with_no_atom_moved_eV": 6.43, "element_as": "O₂ molecules", "change_of_net_moment_muB": 0.0}, "ground_state": {"method": "r²SCAN", "program": "dft", "energy_above_hull_meV_per_atom": 0, "magnetic_order": "antiferromagnetic"}, "notes_on_the_results": {"notes": ["Relaxing moves the nearest atoms: 4 Gd by 0.25 Å outwards on average.", "The vacancy is set against the supercell relaxed without it, which lies 0.04 eV under the undistorted crystal. A learned potential (PET-OMat) gave DFT its first guess. It finds the crystal itself ready to distort, as DFT does, so it didn't look for other minima, and one may be lower."]}, "run_times": {"this_property": ["The learned potential PET-OMat, relaxations of a supercell with a vacancy (59 atoms, 1 defect position): 44 s on 16 vCPUs (AMD EPYC).", "r²SCAN relaxation in a fixed cell, 2 runs (16 k-points, spin-polarised): 3.5 min (60 atoms, 8 steps) and 4.2 min (59 atoms, 6 steps) on 16 vCPUs.", "r²SCAN single point, 4 runs (spin-polarised): from 1.9 min (59 atoms, 16 k-points) to 9.9 min (60 atoms, 144 k-points) on 16 vCPUs (AMD EPYC), summing to 24 min.", "r²SCAN single point (10 atoms, 96 k-points, spin-polarised): 16 s on 4 vCPUs (AMD EPYC).", "Together these used 8.6 vCPU-hours.", "Its runs, timed or not, include those on the perfect crystal, but not any shared ones behind its element's energy."]}}